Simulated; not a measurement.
{"material": "amorphous SiO₂/largely crystalline HfO₂ with an oxide layer of 50% Nb and 50% Zr, at 10.9×10¹⁴ cations/cm²", "family": "thinner and thicker dipole layers between amorphous silica and largely crystalline hafnia", "design": {"dopant": "Zr", "codopant": "Nb", "share": 50, "cations": 12}, "added_cations_1e14_per_cm2": {"Nb": 5.44, "Zr": 5.44}, "method": "Learned potentials made this structure. NEP89 quenched the two films, and PET-MAD relaxed them, and then, with every mass set to 25 u, melted the middle of the stack at 5000 K, held it at 3200 K for 4.5 ps, cooled it to 1400 K in 9 ps and then to 100 K, and relaxed it. r²SCAN at 500 eV (PAW, Γ point, dipole correction) then relaxed it for up to 12 steps, towards 0.12 eV/Å. Atoms tagged 0 stayed where the potentials put them, and those tagged 2 moved as one body. The undoped stacks' and crystalline oxides' values were calculated beforehand in the DFT code, with the same PAW files. A threshold shift is the vacuum step of a blank, which is the same stack with a layer of HfO₂, less this stack's. The blank's layer has as many cations as this one. What HSE06 adds to the blank is taken from a blank with eight. No cell was tested for whether bonds still join the silica to the hafnia.", "check_against_measurements": "At this dose the method failed its check. With La, Al and Y, mean shifts from the blank were 0.37 V off, where predicting no shift gives 0.29, though the three came out in the measured order. From the stack with no layer, which wasn't the check's zero, they were 0.20 V off. The measured values were interpolated or scaled from other doses, and the other elements and quantities are unchecked at this one. No measured shift was compared for Nb. No measured shift was compared for Zr.", "limits": "There is no silicon channel, gate metal or fixed charge, and the layer was put at the interface by hand. The potentials have no explicit long-range electrostatics. PET-MAD's energies favour large dipoles more than r²SCAN's do, so it probably exaggerates differences between layers. The slab's free faces can set its gap. The melt's height is fixed by an assumed volume for each oxide, which the added thickness mostly repeats.", "note": "This is one small glass. Its step scatters from glass to glass by 0.6 to 1.2 V, depending on the layer, so only the mean of many is a prediction. A state's shares are as the DFT code divides it among the atoms, and another division would give other shares.", "zero_of_the_shifts": "The blank only adds HfO₂ to HfO₂, which should shift nothing, yet its vacuum step lies 0.41 ± 0.05 V from that of the stack with no layer, for an unknown cause. So the zero of these shifts is unsure by about that much, and those from the blank were mostly more negative than the measured ones. This layer's mean shift is negative from the blank and positive from the stack with no layer, so the calculation doesn't show which way it moves a threshold.", "threshold_shift_of_all_cells_V": {"mean": -0.252, "standard_error": 0.07, "cells": 127, "mean_from_the_stack_with_no_layer": 0.148}, "r2SCAN": {"vacuum_step_hafnia_less_silica_eV": -2.233, "slab_gap_eV": 2.879, "highest_filled_state_shares": {"O": 0.96, "Si": 0.01, "Hf": 0.0, "Zr": 0.01, "Nb": 0.01}, "lowest_empty_state_shares": {"O": 0.32, "Si": 0.0, "Hf": 0.05, "Zr": 0.02, "Nb": 0.62}, "threshold_shift_V": 0.477, "largest_force_left_eV_per_angstrom": 0.108, "dopants": {"Nb": {"effective_coordination_number": 5.54, "oxygen_bond_angstrom": 1.976, "share_of_its_oxygens_on_Si": 0.19, "share_of_its_oxygens_on_Hf": 0.55}, "Zr": {"effective_coordination_number": 5.6, "oxygen_bond_angstrom": 2.102, "share_of_its_oxygens_on_Si": 0.28, "share_of_its_oxygens_on_Hf": 0.48}}, "Si_O_Si_bridges": 41, "oxygens_on_one_Si": 14, "O_O_bonds": 0}, "structure_from_the_learned_potentials": {"cell_angstrom": [10.5, 10.5, 31.0], "elements": "O O O O O O O O O Si O O Si Si O Si Si Si O O O O O O O Si O O O O O Si O O O O O O O O O O Si Si Si O Si O O O Si O O O Si Si O O Si Si Si O Si O Si Si O O Si O Si Si O Hf O O Hf Hf Hf O O Hf Hf O O O O Hf O O O O Hf Hf Hf Hf Hf O O O O Hf Hf O O O Hf O Hf O O O Hf Hf O O Hf O O Hf O Hf O O O Hf Hf O O O O O O Hf O O O O O O O O O O Zr O O Zr O O Nb O Zr Nb O O O Nb Nb Zr O O O O Zr O O O O O O O Nb O O O O Zr O O Nb O O", "tags": "011011101101010001010010001001110010000111001101111111010001000001001111211122121221111211221111112221122222122211212222221212211111221222121111111111111111111111111111111111111111111", "positions_angstrom": [[2.528, 2.356, 7.897], [2.827, 7.97, 11.132], [9.125, 10.052, 11.238], [9.384, 2.866, 5.624], [1.65, 8.477, 16.126], [5.565, 4.278, 13.191], [9.875, 8.731, 13.659], [5.701, 1.542, 8.283], [3.938, 2.116, 10.284], [1.631, 7.74, 10.078], [9.777, 0.232, 5.894], [0.734, 6.531, 10.688], [1.121, 2.605, 8.671], [8.832, 9.699, 12.813], [4.651, 5.591, 5.355], [5.046, 5.304, 8.509], [5.757, 1.38, 6.67], [9.674, 9.236, 9.901], [10.267, 6.33, 7.71], [5.001, 5.412, 16.377], [6.161, 8.542, 8.012], [0.676, 4.146, 8.515], [3.77, 5.117, 18.623], [8.3, 8.687, 6.343], [2.06, 7.514, 8.495], [2.782, 2.344, 6.279], [2.72, 0.102, 11.36], [6.246, 7.569, 5.569], [6.214, 5.723, 7.477], [7.458, 8.758, 12.945], [0.77, 9.116, 10.085], [9.603, 6.442, 10.819], [2.756, 3.814, 5.591], [6.211, 10.37, 6.195], [6.34, 2.442, 11.091], [10.495, 1.789, 7.83], [9.468, 9.701, 8.349], [2.093, 6.323, 6.186], [4.251, 1.66, 6.057], [4.376, 9.33, 9.677], [1.318, 2.083, 10.179], [6.493, 8.166, 10.605], [6.706, 8.83, 6.515], [8.045, 3.649, 6.211], [3.684, 9.352, 11.158], [4.184, 7.563, 14.765], [3.29, 5.213, 6.173], [3.45, 7.703, 17.82], [8.702, 0.466, 13.785], [4.79, 6.657, 9.36], [7.165, 7.574, 16.363], [5.51, 4.021, 9.327], [4.853, 9.297, 12.281], [1.721, 8.235, 19.645], [1.117, 7.121, 7.224], [6.228, 2.89, 12.693], [1.428, 1.684, 5.63], [7.371, 4.934, 5.383], [9.78, 4.975, 8.476], [2.609, 1.698, 11.111], [6.162, 5.963, 5.872], [6.855, 2.518, 6.234], [9.676, 9.382, 6.778], [8.59, 4.231, 7.651], [10.389, 1.69, 6.198], [5.45, 8.146, 9.371], [3.717, 4.89, 7.704], [0.492, 8.458, 6.533], [6.094, 8.245, 12.17], [9.15, 5.173, 9.935], [5.406, 2.453, 9.706], [4.838, 1.431, 14.868], [3.532, 9.089, 25.645], [8.818, 6.991, 14.095], [3.89, 2.848, 17.641], [8.717, 8.545, 19.96], [1.784, 2.689, 25.215], [1.784, 7.938, 25.213], [0.061, 4.775, 16.634], [7.035, 6.648, 25.582], [5.076, 3.429, 20.237], [3.533, 5.274, 24.114], [5.284, 7.937, 25.214], [3.402, 2.846, 21.882], [9.152, 0.87, 16.419], [10.37, 6.52, 17.77], [7.03, 5.548, 22.014], [0.037, 0.024, 24.114], [3.536, 8.077, 21.426], [0.036, 5.583, 21.992], [0.031, 3.839, 25.638], [5.282, 9.404, 23.825], [1.782, 1.609, 21.522], [5.149, 1.855, 21.624], [5.388, 7.074, 21.52], [0.044, 9.581, 20.036], [7.028, 4.241, 20.306], [7.031, 8.13, 21.757], [0.034, 6.65, 25.581], [3.535, 1.399, 25.587], [1.784, 4.153, 23.823], [7.059, 9.674, 20.064], [3.573, 9.665, 19.963], [8.786, 9.408, 23.821], [1.786, 1.426, 23.633], [8.787, 6.679, 23.627], [8.784, 2.687, 25.208], [0.034, 9.091, 25.639], [8.823, 1.654, 21.543], [7.031, 3.837, 25.634], [5.28, 1.425, 23.627], [7.035, 1.398, 25.578], [8.774, 7.02, 21.499], [1.748, 6.981, 21.474], [5.284, 6.676, 23.63], [0.061, 2.908, 21.679], [5.282, 2.688, 25.208], [8.783, 4.156, 23.82], [8.789, 1.428, 23.625], [0.033, 5.273, 24.113], [1.786, 6.675, 23.63], [7.034, 0.021, 24.112], [0.021, 0.317, 21.956], [3.534, 3.84, 25.641], [10.324, 3.77, 18.443], [7.033, 5.273, 24.113], [3.534, 0.022, 24.119], [9.286, 0.704, 19.743], [6.858, 3.033, 18.428], [10.412, 2.752, 14.022], [3.523, 5.526, 21.793], [3.52, 0.278, 21.932], [1.786, 9.402, 23.821], [8.785, 7.94, 25.21], [7.193, 0.277, 21.787], [3.533, 6.648, 25.585], [0.034, 1.398, 25.585], [5.281, 4.154, 23.819], [5.13, 0.624, 20.033], [7.034, 9.089, 25.638], [6.99, 2.807, 21.773], [8.898, 3.342, 16.304], [8.844, 5.517, 20.122], [5.419, 8.471, 19.727], [1.856, 2.071, 14.462], [7.206, 6.667, 17.69], [9.04, 7.759, 10.061], [8.566, 2.055, 18.114], [1.975, 5.673, 16.927], [5.792, 5.918, 19.923], [3.344, 4.291, 16.521], [5.935, 1.389, 16.055], [10.228, 9.703, 15.946], [8.869, 2.196, 14.711], [9.936, 5.799, 15.071], [3.879, 0.12, 14.921], [2.396, 2.33, 12.566], [1.411, 7.525, 17.769], [10.458, 4.297, 20.287], [3.798, 8.974, 16.099], [0.14, 9.273, 17.938], [7.7, 2.953, 13.451], [8.522, 8.354, 15.903], [7.157, 0.423, 18.433], [5.307, 1.436, 17.989], [6.976, 6.618, 15.002], [9.028, 6.278, 12.29], [5.78, 8.396, 16.683], [1.547, 5.572, 20.019], [0.074, 8.119, 21.59], [1.014, 0.417, 15.061], [5.637, 6.818, 12.709], [3.315, 4.29, 20.264], [1.817, 0.283, 19.988], [3.767, 2.641, 15.134], [3.356, 5.04, 14.596], [1.525, 3.447, 16.005], [5.209, 6.664, 18.124], [5.484, 1.615, 13.402], [8.738, 3.083, 20.079], [4.974, 5.881, 14.3], [3.978, 10.303, 17.93], [1.852, 3.124, 19.996]]}, "structure_after_r2SCAN": {"cell_angstrom": [10.5, 10.5, 31.0], "elements": "O O O O O O O O O Si O O Si Si O Si Si Si O O O O O O O Si O O O O O Si O O O O O O O O O O Si Si Si O Si O O O Si O O O Si Si O O Si Si Si O Si O Si Si O O Si O Si Si O Hf O O Hf Hf Hf O O Hf Hf O O O O Hf O O O O Hf Hf Hf Hf Hf O O O O Hf Hf O O O Hf O Hf O O O Hf Hf O O Hf O O Hf O Hf O O O Hf Hf O O O O O O Hf O O O O O O O O O O Zr O O Zr O O Nb O Zr Nb O O O Nb Nb Zr O O O O Zr O O O O O O O Nb O O O O Zr O O Nb O O", "tags": "011011101101010001010010001001110010000111001101111111010001000001001111211122121221111211221111112221122222122211212222221212211111221222121111111111111111111111111111111111111111111", "positions_angstrom": [[2.528, 2.356, 7.897], [2.814, 7.956, 11.151], [9.111, 10.053, 11.192], [9.384, 2.866, 5.624], [1.69, 8.377, 15.865], [5.715, 4.201, 13.085], [9.945, 8.631, 13.505], [5.701, 1.542, 8.283], [3.979, 2.087, 10.252], [1.634, 7.725, 10.077], [9.777, 0.232, 5.894], [0.736, 6.508, 10.674], [1.121, 2.605, 8.671], [8.86, 9.624, 12.744], [4.651, 5.591, 5.355], [5.046, 5.304, 8.509], [5.757, 1.38, 6.67], [9.678, 9.218, 9.88], [10.267, 6.33, 7.71], [5.068, 5.315, 16.179], [6.161, 8.542, 8.012], [0.676, 4.146, 8.515], [3.798, 5.021, 18.372], [8.3, 8.687, 6.343], [2.06, 7.514, 8.495], [2.782, 2.344, 6.279], [2.738, 0.096, 11.367], [6.246, 7.569, 5.569], [6.214, 5.723, 7.477], [7.478, 8.713, 12.899], [0.769, 9.099, 10.092], [9.609, 6.413, 10.776], [2.756, 3.814, 5.591], [6.211, 10.37, 6.195], [6.441, 2.389, 10.965], [10.495, 1.789, 7.83], [9.468, 9.701, 8.349], [2.093, 6.323, 6.186], [4.251, 1.66, 6.057], [4.35, 9.31, 9.667], [1.33, 2.061, 10.169], [6.524, 8.213, 10.548], [6.706, 8.83, 6.515], [8.045, 3.649, 6.211], [3.682, 9.331, 11.154], [4.228, 7.484, 14.595], [3.29, 5.213, 6.173], [3.486, 7.669, 17.619], [8.81, 0.324, 13.807], [4.794, 6.652, 9.372], [7.188, 7.544, 16.18], [5.502, 4.026, 9.334], [4.873, 9.263, 12.256], [1.737, 8.084, 19.402], [1.117, 7.121, 7.224], [6.351, 2.818, 12.551], [1.428, 1.684, 5.63], [7.371, 4.934, 5.383], [9.78, 4.975, 8.476], [2.648, 1.684, 11.056], [6.162, 5.963, 5.872], [6.855, 2.518, 6.234], [9.676, 9.382, 6.778], [8.59, 4.231, 7.651], [10.389, 1.69, 6.198], [5.441, 8.143, 9.355], [3.717, 4.89, 7.704], [0.492, 8.458, 6.533], [6.118, 8.222, 12.104], [9.143, 5.139, 9.924], [5.43, 2.449, 9.659], [4.936, 1.37, 14.694], [3.586, 8.95, 25.369], [8.864, 6.917, 13.993], [3.938, 2.743, 17.473], [8.761, 8.435, 19.71], [1.837, 2.549, 24.938], [1.838, 7.798, 24.936], [0.145, 4.679, 16.434], [7.089, 6.509, 25.305], [5.124, 3.262, 19.961], [3.586, 5.134, 23.838], [5.337, 7.797, 24.937], [3.452, 2.708, 21.621], [9.3, 0.839, 16.273], [10.419, 6.404, 17.572], [7.078, 5.418, 21.749], [0.091, -0.116, 23.838], [3.582, 7.926, 21.141], [0.08, 5.448, 21.724], [0.085, 3.699, 25.362], [5.336, 9.264, 23.549], [1.841, 1.459, 21.245], [5.204, 1.712, 21.356], [5.432, 6.933, 21.256], [0.088, 9.448, 19.774], [7.069, 4.111, 20.042], [7.066, 8.001, 21.488], [0.088, 6.51, 25.305], [3.588, 1.259, 25.311], [1.838, 4.013, 23.547], [7.088, 9.54, 19.804], [3.614, 9.516, 19.649], [8.839, 9.268, 23.545], [1.839, 1.287, 23.357], [8.84, 6.539, 23.351], [8.837, 2.547, 24.931], [0.088, 8.951, 25.363], [8.877, 1.521, 21.281], [7.084, 3.698, 25.358], [5.334, 1.285, 23.351], [7.088, 1.258, 25.302], [8.814, 6.9, 21.226], [1.797, 6.846, 21.203], [5.337, 6.536, 23.353], [0.125, 2.776, 21.432], [5.335, 2.548, 24.932], [8.836, 4.016, 23.544], [8.843, 1.288, 23.349], [0.087, 5.133, 23.836], [1.84, 6.535, 23.353], [7.087, -0.118, 23.836], [0.079, 0.178, 21.693], [3.587, 3.7, 25.364], [10.396, 3.648, 18.222], [7.086, 5.133, 23.836], [3.587, -0.118, 23.842], [9.39, 0.612, 19.487], [6.926, 2.953, 18.185], [10.546, 2.682, 13.882], [3.578, 5.371, 21.531], [3.571, 0.138, 21.662], [1.84, 9.262, 23.545], [8.838, 7.8, 24.933], [7.249, 0.143, 21.524], [3.587, 6.508, 25.308], [0.088, 1.258, 25.308], [5.335, 4.014, 23.542], [5.186, 0.461, 19.784], [7.088, 8.949, 25.362], [7.035, 2.669, 21.504], [8.942, 3.297, 16.113], [8.894, 5.395, 19.864], [5.465, 8.329, 19.461], [1.992, 1.982, 14.338], [7.228, 6.626, 17.501], [9.052, 7.742, 10.044], [8.647, 1.963, 17.905], [2.041, 5.622, 16.673], [5.82, 5.775, 19.671], [3.422, 4.214, 16.348], [6.029, 1.284, 15.878], [10.288, 9.646, 15.681], [8.997, 2.145, 14.557], [10.001, 5.693, 14.891], [3.91, 0.11, 14.723], [2.502, 2.379, 12.486], [1.447, 7.43, 17.51], [10.51, 4.168, 20.058], [3.817, 8.921, 15.86], [0.198, 9.158, 17.69], [7.847, 2.832, 13.251], [8.555, 8.306, 15.742], [7.229, 0.337, 18.23], [5.372, 1.36, 17.793], [7.007, 6.558, 14.843], [8.978, 6.208, 12.212], [5.808, 8.362, 16.475], [1.609, 5.412, 19.778], [0.117, 7.979, 21.337], [1.117, 0.318, 14.858], [5.66, 6.761, 12.545], [3.365, 4.133, 20.008], [1.872, 0.135, 19.718], [3.911, 2.614, 14.976], [3.412, 4.96, 14.401], [1.629, 3.336, 15.878], [5.24, 6.59, 17.899], [5.6, 1.542, 13.242], [8.793, 2.977, 19.859], [5.028, 5.797, 14.116], [4.018, 10.237, 17.683], [1.911, 2.964, 19.729]]}, "run_times": ["melt and quench of 2 cells with the learned potential PET-MAD, 64 runs (183 atoms): 2,606 to 5,944 s each on 4 vCPUs (AMD EPYC, Intel Xeon).", "r²SCAN relaxation, 127 runs (183 atoms): 111 to 763 s each on 16 vCPUs (AMD EPYC, Intel Xeon).", "HSE06 single point, 4 runs (183 atoms): 611 to 882 s each on 16 vCPUs (AMD EPYC, Intel Xeon)."]}